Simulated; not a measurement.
{"formula": "NiCu3", "space_group": "Pm-3m", "property": "dilute substitutional solute", "of": {"solute": "Mn"}, "method": {"name": "r²SCAN supercell, relaxed in a fixed cell and corrected for its strain", "program": "dft", "known_error": "In pure non-magnetic metals, plain r²SCAN missed 22 measured heats of solution by 0.13 eV on average and up to 0.5, 32 changes of volume by 0.6 Å³ and up to 3.8, with transition metals' the worst, and 18 bindings with a vacancy by 0.07 eV and up to 0.2, and all three heats at saturation were 0.3 to 0.7 eV too high; no compound was checked."}, "notes": ["One atom of Mn took the place of one of Cu or Ni in a supercell of 64 atoms that repeats every 10.0 Å, and the atoms were relaxed in the fixed cell. Each of two unlike sites was calculated.", "No site between the atoms was calculated. Each relaxation kept its starting symmetry, so a lower form with less would have been missed. Zero-point motion and the entropy of vibrations are left out."], "values": {"replaces": "Cu", "heat_of_solution_from_its_element_eV": -0.49, "chemical_potential_of_the_replaced_atom_for_that_heat_from_its_element_eV": 0.0, "heat_of_solution_at_saturation_eV": 0.32, "change_of_volume_Å3_per_solute_atom": 2.7, "solute_moment_μB": 3.7}, "structure": {"cell": {"a": 3.544}, "sites": [["Ni", "1a", 0, 0, 0], ["Cu", "3c", 0, 0.5, 0.5]], "relaxed_in": "r²SCAN", "starting_structure": "an ordered model of a disordered alloy, made by putting other elements into a structure from the Materials Project or the Crystallography Open Database and relaxing it with the learned potential PET-OMat"}, "ground_state": {"method": "r²SCAN", "program": "dft", "energy_above_hull_meV_per_atom": 32, "magnetic_order": "none"}, "notes_on_the_results": {"notes": ["Its heat of solution on Cu is −0.49 eV, counted from antiferromagnetic δ-Mn (space group Im-3m, lower in r²SCAN than its usual form), so dissolving it gives off heat. That is for the growth of the host that favours the solute most, with a chemical potential, counted from the element at 0 K, of 0.00 eV for Cu, in equilibrium with elemental Ni. It would be −0.22 eV on Ni, in the growth that favours each. At saturation the heat on Cu is 0.32 eV, with chemical potentials, counted from the elements at 0 K, of −0.81 eV for Mn and 0.00 eV for Cu, in equilibrium with elemental Cu and solid MnNi₃ from the Materials Project. The higher that is, the less dissolves. The host lies 32 meV per atom above its competing phases, which set the chemical potentials. Its own atoms' are on average that much higher, and one element's may be several times that, which would shift the heats.", "Relaxing moves the nearest atoms: 4 Ni by 0.01 Å inwards on average; 8 Cu by 0.03 Å outwards on average. By the cell's stress and the host's bulk modulus, each atom of Mn would swell the crystal by 2.7 Å³, or 25% of a mean atom's volume. The Mn has a moment of 3.70 μB. A real solute's may fluctuate or be screened, which this calculation can't show, and its size and heat depend on it. The cell has a net moment of 4.78 μB, along the solute's. The host's largest moments, up to 0.19 μB, are on 4 Ni at 2.5 Å from the solute's site.", "The remaining notes are on the crystal's structure and ground state.", "Another structure of this formula, one built by analogy with a form of PdCu₃, in space group P4/mmm, lies 6 meV per atom below the crystal."]}, "run_times": {"this_property": ["Choice of a supercell: 2 s on 16 vCPUs (AMD EPYC).", "r²SCAN single point, 3 runs (4 atoms, 3,456 k-points): 5 to 6 s each on 4 vCPUs (AMD EPYC), summing to 17 s.", "r²SCAN single point, 4 runs (64 atoms, spin-polarised): from 35 s (3×3×3 k-mesh) to 3.8 min (6×6×6 k-mesh) on 16 vCPUs (AMD EPYC), summing to 6.7 min.", "r²SCAN relaxation in a fixed cell, 6 runs (64 atoms, 3×3×3 k-mesh, 4 steps): from 25 s to 86 s (spin-polarised) on 16 vCPUs (AMD EPYC), summing to 4.6 min.", "Together these used 3.0 vCPU-hours.", "Its runs, timed or not, include those on the perfect crystal, but not any shared ones behind its elements' energies and its competing phases."]}}